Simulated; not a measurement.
{"formula": "EuNiIO6", "space_group": "P312", "property": "magnetic moments under pressure", "method": {"name": "r²SCAN, from cells of slightly less and more volume with the shape and atoms relaxed, at 0 K", "program": "dft", "known_error": "In our tests of r²SCAN on three strongly magnetic metals, the net moment's fall with pressure was within 12% of the measured one in two of them, but three times too small in YFe₂, and in 29 crystals whose d ln m/d ln V was 1 or more, another meta-GGA found no magnetic order in half, and typically differed by a factor of two in the rest."}, "notes": ["The values leave out spin–orbit coupling.", "The remaining notes are on the crystal's structure and ground state.", "r²SCAN can make the volume of a compound of divalent Eu 5% too small. It also binds trivalent Eu too weakly, by about 0.6 eV for each Eu atom beyond its usual error, in our test against measurement.", "r²SCAN can give a metal moments that are too large, or that the real one lacks, and can choose the wrong order."], "caution": "Some of these results are doubtful; see the notes after them.", "values": {"log_moment_slope_with_log_volume": 0.04, "hydrostatic_bulk_modulus_GPa": 126}, "structure": {"cell": {"a": 5.136, "c": 5.04}, "sites": [["Eu", "1a", 0, 0, 0], ["Ni", "1d", "1/3", "2/3", 0.5], ["I", "1f", "2/3", "1/3", 0.5], ["O", "6l", 0.3761, 0.0199, 0.7121]], "relaxed_in": "r²SCAN", "starting_structure": "a guess, made by putting other elements into another crystal's structure, and relaxing or resizing it with learned potentials"}, "ground_state": {"method": "r²SCAN", "program": "dft", "energy_above_hull_meV_per_atom": 0, "magnetic_order": "ferromagnetic", "kind_of_order_is_decided_in_this_method": false}, "notes_on_the_results": {"notes": ["With 2% less and more volume (steps of 0.02 in ln V), and the shape and atoms relaxed, in the same magnetic order, the pressure changes by +2.64 and −2.38 GPa, which is a bulk modulus of 126 GPa. Each 1% of volume changes a by 0.22% and c by 0.56%.", "The integral of the spin density's size, which is 0.91 μB per atom, changes by −0.07% when squeezed and by +0.08% when stretched, so d ln m/d ln V is 0.04. The net moment doesn't change.", "Its elastic constants didn't settle whether the structure is mechanically stable, and these results are for it with its symmetry kept.", "The remaining notes are on the crystal's structure and ground state.", "Its Eu has a moment of about 6 μB, which marks it as trivalent, or nearly so. The real trivalent ion has no moment in its ground state, since its orbital moment, which is left out here, cancels its spin. r²SCAN also puts its one empty majority-spin 4f level at or just above the Fermi level, which closes any real gap or makes it far too narrow.", "The magnetic order is undecided, since the lowest states are too close to rank with confidence.", "A distortion to a lower symmetry strains the crystal by up to 0.9% and shifts atoms by up to 0.02 Å, which is averaged out in the structure that is given.", "r²SCAN puts europium's filled 4f states too high, which often closes a gap, and then makes its magnetic order unreliable. In that functional the crystal's electrons nearly fill whole bands, so the real one may well be a semiconductor."]}, "run_times": {"this_property": ["r²SCAN relaxation in a fixed cell, 7 runs (9 atoms, 800 k-points, spin-polarised): from 60 s (4 steps) to 5.9 min (5 steps) on 16 vCPUs (Intel Xeon), summing to 18 min."]}}